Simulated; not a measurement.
{"formula": "BiTi4N2S", "space_group": "P-6m2", "property": "Bader charges", "method": {"name": "r²SCAN, with Bader's analysis of the density", "program": "our DFT code", "known_error": "In our tests on over 100 crystals, our DFT code's and VASP's mean charges of an element differed by 0.01 e in the median, and by about 0.3 e at most, in perchlorates, where our DFT code's match a calculation with all the electrons."}, "notes": ["Sites are numbered by element in the order of the structure's list, and are given only where an element's atoms differ by 0.05 e or more.", "A Bader charge is not an oxidation state: in a salt it's usually smaller, and in an alloy it also counts how the atoms share the space.", "Our own script averages the atoms' charges, and gives any maximum of the density on a bond between two like atoms of a non-metal or metalloid to those atoms.", "Electrons between the atoms, as in an electride, count as an atom's unless the density has a maximum there.", "The values leave out spin–orbit coupling."], "structure": {"cell": {"a": 3.251, "c": 12.013}, "sites": [["Bi", "1a", 0, 0, 0], ["Ti", "2g", 0, 0, 0.3585], ["Ti", "2h", "1/3", "2/3", 0.1919], ["N", "2i", "2/3", "1/3", 0.2726], ["S", "1d", "1/3", "2/3", 0.5]], "relaxed_in": "r²SCAN", "starting_structure": "a calculated one from the Open Quantum Materials Database"}, "values": {"mean_charges_e": {"Bi": -0.84, "Ti": 1.5, "N": -1.93, "S": -1.32}, "charges_of_unlike_sites_e": {"Ti1": 1.59, "Ti2": 1.42}, "mean_basin_volumes_Å3": {"Bi": 27.3, "Ti": 9.5, "N": 12.3, "S": 19.7}}, "ground_state": {"method": "r²SCAN", "program": "our DFT code", "energy_above_hull_meV_per_atom": 107, "magnetic_order": "none"}, "run_times": {"this_property": ["Our DFT code, r²SCAN single point with Bader charges (8 atoms, 900 k-points): 14 s on 4 vCPUs (AMD EPYC)."]}}